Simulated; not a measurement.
{"fragment": "Al(Me-amd)Cl2", "formula": "AlC4H9N2Cl2", "abbreviations": {"Me-amd": "N,N'-dimethylacetamidinate, C4H9N2"}, "face": "IrAl(110)", "about": "Part of a network of reactions for the thermal atomic layer deposition of IrAl on itself. The slab was cut from the crystal at rev-vdW-DF2's lattice (a = 3.006 Å), and is 6.5 Å thick, with its lowest 50% of atoms held and Al and Ir outermost. In rev-vdW-DF2 it had the lowest surface energy, by only 1 to 3%, of 8 endings of 5 low-index faces that aren't polar, each in its smallest cell, at chemical potentials midway between those of the film's equilibria with its two neighbouring solids. In rev-vdW-DF2's tests of this slab with Cl, CO and an adatom, a finer k-mesh than the energies' moved an energy of adsorption by up to 0.04 eV (2.2%), a wider cell (where the site was the same) by 0.02 eV (1.0%), and more held layers by 0.08 eV (4.1%), where the percentages are of those energies' mean size.", "method": "Plane-wave PAW DFT. rev-vdW-DF2 made the structures and vibrations, from starts that learned potentials proposed, and r²SCAN+rVV10, optB88-vdW and RPBE are single points on those structures. optB88-vdW is close kin to rev-vdW-DF2, so their agreement shows little, and RPBE has no dispersion, so it binds large fragments too weakly. A star marks what is adsorbed. Each fragment is alone in its cell on a clean face, where a film that grows is crowded and rough. Energies are electronic, with no zero-point energy unless they say so. The slab is Al32Ir32, with its lowest 32 atoms held, in a cell of 1.02 nm² by 25 Å, with a dipole correction. Its k-mesh is 2×2 shifted for structures and 3×3 for energies, which are extrapolated from a Gaussian smearing of 0.2 eV. Each energy had a search for lower electronic states. rev-vdW-DF2's also tested for a magnet, and the other methods have spin only where it found one. Free molecules and solids were relaxed in rev-vdW-DF2 too, in cells and meshes of their own, and each method has one cutoff for them and the slab. Atoms count as bonded within 1.22 times the sum of their covalent radii plus 0.1 Å, and hollows of different stacking aren't told apart. Wavenumbers are with the slab held still, so by the reduced mass the stretch of a bond to one of its atoms is too low, by up to about half where that atom is much the lighter.", "search": "The learned potential PET-MAD relaxed 112 starts, which were made by docking it at random sites. It then tried 96 changes to the lowest. Another learned potential relaxed 144 more starts. DFT relaxed 5 of the proposed structures.", "known_errors": ["Against 9 binding energies of H, O and small molecules on Ru, Rh and Ir, derived from measurements, the mean absolute error was 0.33 eV (29% of the mean size) in rev-vdW-DF2, 0.49 (43%) in r²SCAN+rVV10, 0.33 (29%) in optB88-vdW and 0.29 (25%) in RPBE. In rev-vdW-DF2, all of them were too strong. RPBE's error is mostly that of NH₃ and two alkanes, which it binds too weakly or not at all. In rev-vdW-DF2, 7 differences between them of over 0.2 eV (0.61 on average) were 25% off, and 100% had the right sign. So rev-vdW-DF2 missed our pass mark (0.2 eV and 25%, with differences under 50% off and 85% right in sign). Trends between faces are barely tested. No measured case had a halogen, a precursor or a large ligand, or was on Mo or a compound.", "In all 26 whole reactions that were checked against tabulated enthalpies (of metal halides, carbonyls and RuO₄), all four methods put the way from the gaseous precursor to the film too far uphill, by a mean 1.6 to 1.9 eV a molecule (47% to 57% of the mean size). Their spread doesn't show this error, and how it's shared among the steps is unknown.", "A random 75 early fragments were searched again, about three times as hard and from another seed. In rev-vdW-DF2 that found a state over 0.1 eV lower (3% of a mean formation energy) in 6 of them, by at most 0.8 eV. The larger ones among them had had about 50 to 65 starts on PET-MAD, where later ones have 112."], "first_starts_that_became_something_else_on_PET-MAD": {"Al(Me-amd)Cl* + Cl*": 43}, "adsorption_energy_eV": {"reaction": "Al(Me-amd)Cl2(g) → Al(Me-amd)Cl2*", "rev-vdW-DF2": -2.12, "r²SCAN+rVV10": -2.37, "optB88-vdW": -2.15, "RPBE": -0.21, "range": "2.16 eV, 126% of their mean size (0.25 eV without RPBE)", "signs": "agree"}, "formation_energy_eV": {"reaction": "Al(solid) + 4 CH4(g) + 2 NH3(g) + 2 HCl(g) → Al(Me-amd)Cl2* + 7.5 H2(g)", "rev-vdW-DF2": -1.17, "r²SCAN+rVV10": -0.98, "optB88-vdW": -1.56, "RPBE": 1.79, "range": "3.35 eV, 244% of their mean size (0.58 eV without RPBE)", "signs": "differ, but only by RPBE's"}, "desorption": {"about": "Whole, by detailed balance with an ideal gas, assuming that every collision sticks with no barrier, on 15 sites a nm². It may react sooner. The adsorbate's atoms vibrate harmonically on a rigid slab, with imaginary modes and those under 50 cm⁻¹ raised to that, which understates the entropy of what is loosely bound.", "°C": [200, 300, 400], "rev-vdW-DF2_zero_point_change_on_adsorbing_eV": 0.06, "free_energy_of_adsorption_at_10_Pa_eV": {"rev-vdW-DF2": [-0.45, -0.11, 0.23], "r²SCAN+rVV10": [-0.7, -0.36, -0.03], "optB88-vdW": [-0.48, -0.14, 0.19]}, "log10_rate_constant_per_s": {"rev-vdW-DF2": [-1.0, 2.8, 5.4], "r²SCAN+rVV10": [-3.7, 0.5, 3.5], "optB88-vdW": [-1.3, 2.5, 5.1], "range": [2.7, 2.3, 1.9]}, "unbound_at_this_structure_or_too_weakly_bound_for_a_rate_in": ["RPBE"]}, "in_rev-vdW-DF2": {"bonded": "Al to 2 Al and 1 Ir; N to 1 Al; N to 1 Ir; Cl to 1 Al", "bonds_to_the_slab_Å": {"Al1–Ir(s)": [2.42], "Al1–Al(s)": [2.92, 3.06], "N6–Al(s)": [2.05], "N12–Ir(s)": [2.15], "Cl18–Al(s)": [2.75]}, "own_bonds_Å": {"Al1–N6": 2.07, "C2–N6": 1.49, "N6–C7": 1.4, "C7–C8": 1.51, "C7–N12": 1.31, "N12–C13": 1.47, "Al1–Cl17": 2.15, "Al1–Cl18": 2.25}, "bader_charge_e": -0.12, "bader_charges_e": {"Al1": 2.24, "C2": 0.27, "N6": -1.45, "C7": 0.97, "C8": 0.02, "N12": -1.08, "C13": 0.3, "Cl17": -0.82, "Cl18": -0.82}, "work_function_eV": {"clean": 5.22, "with_it": 4.55}, "d_band_centre_of_the_bonded_atoms_when_clean_eV": -1.69, "largest_move_of_a_slab_atom_Å": 0.19, "wavenumbers_cm-1": "39 64 71 91 102 109 129 141 148 175 185 208 220 237 253 292 312 375 382 405 482 497 542 587 624 791 941 997 1015 1079 1082 1095 1104 1132 1258 1352 1378 1401 1407 1423 1425 1440 1446 1482 1547 2901 2923 2952 2966 2977 3022 3029 3044 3066", "poses_and_their_eV_above_it_on_the_structures_mesh": [["Al to 2 Al and 1 Ir; N to 1 Al; N to 1 Ir; Cl to 1 Al", 0.0], ["Al to 1 Al and 1 Ir; N to 1 Al; N to 1 Ir; Cl to 1 Ir", 0.12], ["Al to 1 Al and 1 Ir; N to 1 Al (×2); Cl to 1 Ir", 0.16], ["Al to 1 Al and 2 Ir; N to 1 Al; N to 1 Ir; Cl to 1 Ir", 0.21]], "structure_Å": "Al1 0.00 0.00 2.14; C2 -2.46 -1.43 2.90; H3 -1.99 -2.26 2.36; H4 -3.56 -1.56 2.85; H5 -2.13 -1.48 3.95; N6 -2.07 -0.16 2.23; C7 -2.61 0.99 2.81; C8 -2.62 1.06 4.32; H9 -2.22 2.02 4.67; H10 -3.64 0.94 4.72; H11 -1.99 0.28 4.74; N12 -3.02 1.99 2.07; C13 -3.45 3.22 2.76; H14 -3.74 3.04 3.80; H15 -4.32 3.64 2.24; H16 -2.63 3.96 2.73; Cl17 0.74 -1.15 3.80; Cl18 0.19 2.17 2.71; Al(s) -0.34 2.17 0.01; Al(s) -2.13 -0.33 0.18; Ir(s) 0.49 -0.31 -0.21; Ir(s) -2.98 2.11 -0.08"}, "run_times": ["a search for a fragment's poses with the learned potential PET-MAD (82 atoms): 1,029 s on 16 vCPUs (Intel Xeon).", "relaxations with a learned potential, and not DFT (82 atoms): 20 s on one shared H100.", "rev-vdW-DF2 relaxation of a slab, 6 runs (64 to 82 atoms): 18 to 816 s each on 16 vCPUs (AMD EPYC, Intel Xeon).", "rev-vdW-DF2 single point on a slab, with a search for lower electronic states, 3 runs (64 to 82 atoms): 13 to 545 s each on 16 vCPUs (AMD EPYC, Intel Xeon).", "r²SCAN+rVV10 single point on a slab, with a search for lower electronic states, 2 runs (64 to 82 atoms): 79 to 222 s each on 16 vCPUs (AMD EPYC, Intel Xeon).", "optB88-vdW single point on a slab, with a search for lower electronic states, 2 runs (64 to 82 atoms): 30 to 116 s each on 16 vCPUs (AMD EPYC, Intel Xeon).", "RPBE single point on a slab, with a search for lower electronic states, 2 runs (64 to 82 atoms): 19 to 108 s each on 16 vCPUs (AMD EPYC, Intel Xeon).", "rev-vdW-DF2 force constants of an adsorbate by finite differences in the DFT code, 3 runs (82 atoms): 367 to 1,064 s each on 16 vCPUs (AMD EPYC, Intel Xeon)."]}